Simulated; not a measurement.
{"formula": "Ra4Hf3S10", "space_group": "I4/mmm", "property": "relaxed structure and formation energy", "method": {"name": "r²SCAN+rVV10", "program": "dft", "known_error": "On compounds with a large volume per atom in our tests, it missed measured formation enthalpies by 0.06 eV per atom and volumes by 1.7% on average."}, "notes": ["A learned potential took the relaxation's first steps, and DFT finished it. No distortion of lower symmetry was looked for, except any that an order of spins or orbitals brings, so the crystal may be unstable against one.", "The values with spin–orbit coupling rest on a further run, with no atom moved. All the others leave it out.", "The hull is built from a list of measured and predicted phases of these elements, in the same method. Most of those were relaxed by a learned potential and then loosely by DFT, which in a few left the potential's cell as it was.", "In our tests the cohesive energies of 22 transition metals missed by 0.4 eV per atom on average, and a compound carries its elements' errors in proportion.", "A label such as Ra1 counts that element's sites, in the structure's order.", "The formation energy is relative to bcc Ra, hcp Hf and orthorhombic S₈.", "Our list of phases has no other structure of this formula, so none was compared.", "Nearly all the compounds of Ra from which the hull is built are copies of like elements' compounds, so a missing competing phase is likelier than usual.", "Radium has no stable isotope, so this crystal is radioactive."], "caution": "Some of these results are doubtful; see the notes after them.", "values": {"formation_energy_eV_per_atom": -2.172, "energy_above_hull_meV_per_atom": 0, "cohesive_energy_eV_per_atom": 5.56, "band_gap_eV": 1.03, "gap_is_direct": false, "least_direct_gap_eV": 1.33, "density_g_per_cm3": 6.51, "volume_Å3_per_atom": 26.41, "magnetic_order": "none", "formation_energy_with_spin_orbit_eV_per_atom": -2.168, "band_gap_with_spin_orbit_eV": 1.01, "least_direct_gap_with_spin_orbit_eV": 1.21, "dimensions_of_bonding": 3, "is_polar": false, "nearest_neighbours_Å": {"Hf–S": 2.5, "Ra–S": 3.21}, "neighbours": {"Ra1": "9 S (1 at 3.21, 4 at 3.36 and 4 at 3.55 Å)", "Ra2": "12 S (4 at 3.49, 4 at 3.53 and 4 at 3.55 Å) [RaS₁₂ cuboctahedron]", "Hf1 and Hf2": "6 S at 2.50 to 2.56 Å [HfS₆ octahedron]", "S1, S2 and S4": "2 Hf at 2.50 to 2.56 Å (175 to 180° apart) and 4 Ra at 3.36 to 3.55 Å", "S3": "1 Hf at 2.51 Å and 5 Ra (1 at 3.21 and 4 at 3.55 Å)"}, "lowest_mixture_of_other_formulas": [{"formula": "Ra3Hf2S7", "space_group": "I4/mmm", "share_of_atoms": 0.706, "formation_energy_eV_per_atom": -2.187, "structure_is_by_analogy": true}, {"formula": "RaHfS3", "space_group": "Pnma", "share_of_atoms": 0.294, "formation_energy_eV_per_atom": -2.135, "structure_is_by_analogy": true}], "energy_above_that_mixture_meV_per_atom": 0}, "structure": {"cell": {"a": 4.993, "c": 36.015}, "sites": [["Ra", "4e", 0, 0, 0.2996], ["Ra", "4e", 0, 0, 0.4322], ["Hf", "2a", 0, 0, 0], ["Hf", "4e", 0, 0, 0.1408], ["S", "4c", 0, 0.5, 0], ["S", "4e", 0, 0, 0.0696], ["S", "4e", 0, 0, 0.2104], ["S", "8g", 0, 0.5, 0.1379]], "relaxed_in": "r²SCAN+rVV10", "before_relaxation": {"source": "a guess, made by putting other elements into another crystal's structure, with its cell estimated from like compounds, by learned potentials and a fit to DFT's volumes", "space_group": "I4/mmm", "cell": {"a": 5.04, "c": 36.097}, "sites": [["Ra", "4e", 0, 0, 0.3013], ["Ra", "4e", 0, 0, 0.4337], ["Hf", "2a", 0, 0, 0], ["Hf", "4e", 0, 0, 0.1412], ["S", "4c", 0, 0.5, 0], ["S", "4e", 0, 0, 0.0696], ["S", "4e", 0, 0, 0.2105], ["S", "8g", 0, 0.5, 0.1385]]}}, "notes_on_the_results": {"notes": ["Through its 9 S, Ra1 shares faces with 5 Ra and 4 Hf, edges with 4 Ra, and corners with 8 Ra and 1 Hf. Through its 12 S, Ra2 shares faces with 6 Ra and 8 Hf, and corners with 12 Ra. Through its 6 S, Hf1 shares faces with 8 Ra, and corners with 6 Hf (Hf–S–Hf 180°). Through its 6 S, Hf2 shares faces with 8 Ra, and corners with 1 Ra and 5 Hf (Hf–S–Hf 175 to 180°).", "The relaxed crystal is itself among the listed phases, one built by analogy with a form of Ba₄Hf₃S₁₀.", "No moments survive from a start with parallel spins.", "The band gap is indirect, from the zone-boundary point k = (0.5, 0.5, 0.5) to Γ. The least direct gap lies at Γ. Here k is in the reciprocal axes of the conventional cell.", "At its size, the gap in r²SCAN+rVV10 is typically 20 to 40% too narrow, by our tests, and can be under half the real one."]}, "run_times": {"relaxation_and_ground_state": ["The learned potential PET-MAD, first guess at the structure, which DFT may not use (17 atoms): 12 s on 4 vCPUs (Intel Xeon).", "r²SCAN+rVV10 single point, 3 runs (17 atoms): from 37 s (25 k-points) to 91 s (25 k-points, spin-polarised) on 4 vCPUs (Intel Xeon), summing to 3.4 min.", "r²SCAN+rVV10 relaxation (17 atoms, 25 k-points, 7 steps): 69 s on 16 vCPUs (Intel Xeon).", "r²SCAN+rVV10 single point with band energies (17 atoms, 25 k-points, bands at 32 k-points): 33 s on 16 vCPUs (Intel Xeon).", "r²SCAN+rVV10 single point with band energies (17 atoms, 25 k-points, bands at 11 k-points): 61 s on 4 vCPUs (Intel Xeon).", "r²SCAN+rVV10+SOC single point with band energies (17 atoms, 25 k-points, bands at 9 k-points): 2.2 min on 16 vCPUs (Intel Xeon).", "Together these used 80 vCPU-minutes."]}}